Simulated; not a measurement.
{"material": "Al0.75Sc0.25N with Ge on 12.5% of the cation sites and compensating vacancies on 4.17% of the cation sites, stress-free", "series": ["Wurtzites with 6 Ge on cation sites and 2 cation vacancies, in a cell of 48 formula units, stress-free: the host changes", "Al0.75Sc0.25N with 6 X on cation sites and 2 cation vacancies, in a cell of 48 formula units, stress-free: the element X changes", "Al0.75Sc0.25N with 3n Ge on cation sites and n cation vacancies, in a cell of 48 formula units, stress-free: the number n changes"], "method": "Plane-wave PAW DFT in our DFT code, with static nuclei, in a neutral periodic cell of 48 formula units, Al28Sc12Ge6N48. Structures were searched with the learned potential PET-MAD, which also proposed the steps, and relaxed on r²SCAN+rVV10's forces at the k-point (¼, ¼, ¼). Values in r²SCAN, PBEsol and LDA are each relaxed again in that functional, on its own lattice, and HSE06's are single points on the r²SCAN+rVV10 structures. Energies, gaps and charges are taken on four k-points that include Γ, after a search for lower electronic states, which also tries spin in the main method, and in the others if the gap is narrow. A gap is between the last filled and the first empty level there, a defect's included. The smooth cutoff is centred at 570 eV, or 510 eV in HSE06. The cell's size and c/a are free, and it keeps its hexagonal or cubic shape. The cations are in one fixed quasi-random arrangement. Coordinations are Hoppe's effective ones, with their weighted bond lengths. PET-MAD tried each compensating vacancy or guest anion on each site in turn, separately in each stress-free phase. The layered structure is the wurtzite's own cell, relaxed with each column's mean buckling held at zero, so it needn't be a minimum. Rock salt and zinc blende have a quasi-random arrangement of their own. Two cells' levels are lined up by the mean electrostatic potential at their N atoms. There is no vibrational, surface or interface energy.", "known_errors": ["The checks against measurements give mean differences, for r²SCAN+rVV10 unless another method is named. Our marks were set beforehand. A value's is in brackets, and changes between compositions or stresses have to be within 50% of their size, with 80% going the right way.", "The lattice constant a, against AlScN and GaScN films: 0.8% off on 13 values (mark 1%); the changes are 31% off; 9 of 9 go the right way. This met our marks.", "The ratio c/a, against AlScN, AlBN, GaScN and ZnMgO films: 0.9% off on 20 values (mark 1.5%); the changes are 33% off; 12 of 12 go the right way. This met our marks.", "The HSE06 gap, against AlScN, AlBN, AlYN and ZnMgO films: 12% off on 13 values (mark 10%); the changes are 39% off; 7 of 8 go the right way. This missed our marks.", "The dopant's share past which rock salt is lower than wurtzite, against where it first appears in films: 33% off on 4 values (mark 25%). This missed our marks. It's 49% against 35 to 40% in AlScN, 37% against 58% in ZnMgO, and 19% against 30% in AlCrN.", "Other dopants weren't checked, nor the effects of vacancies or strain.", "VASP's r²SCAN+rVV10 differs by 1% on 7 energies (of 339 meV per formula unit on average).", "In undoped crystals, on 33 energies (of 350 meV per formula unit on average), the differences from the RPA are 3% for r²SCAN+rVV10, 5% for r²SCAN, 9% for PBEsol, 6% for LDA and 4% for HSE06.", "A doped cell's stress-free phases are searched twice, the second time harder. So a lower form may remain.", "Another quasi-random arrangement of the dopants changed 36 energies between phases by 5% on average, and 27 meV per formula unit at most."], "energy_over_the_wurtzite_phase_meV_per_formula_unit": {"layered hexagonal (held flat)": {"r²SCAN+rVV10": 153.2, "r²SCAN": 163.3, "PBEsol": 116.4, "LDA": 110.6, "HSE06": 153.4, "methods_agree_on_the_sign": "yes"}, "rock salt": {"r²SCAN+rVV10": 182.0, "r²SCAN": 227.3, "PBEsol": 104.6, "LDA": 84.3, "HSE06": 198.7, "methods_agree_on_the_sign": "yes"}, "zinc blende": {"r²SCAN+rVV10": 92.0, "r²SCAN": 90.2, "PBEsol": 85.8, "LDA": 89.4, "HSE06": 95.1, "methods_agree_on_the_sign": "yes"}}, "lowest_of_these": {"r²SCAN+rVV10": "wurtzite", "r²SCAN": "wurtzite", "PBEsol": "wurtzite", "LDA": "wurtzite", "HSE06": "wurtzite"}, "changes": {"from": "AlN with Sc on 25% of the cation sites, stress-free", "the layered hexagonal (held flat) phase's energy over the wurtzite phase's, in meV per formula unit": {"r²SCAN+rVV10": 41.6, "r²SCAN": 41.0, "PBEsol": 41.6, "LDA": 44.2, "HSE06": 43.7, "methods_agree_on_the_sign": "yes"}, "the rock salt phase's energy over the wurtzite phase's, in meV per formula unit": {"r²SCAN+rVV10": 24.3, "r²SCAN": 24.9, "PBEsol": 30.1, "LDA": 30.9, "HSE06": 38.4, "methods_agree_on_the_sign": "yes"}, "the zinc blende phase's energy over the wurtzite phase's, in meV per formula unit": {"r²SCAN+rVV10": -7.8, "r²SCAN": -8.7, "PBEsol": -7.6, "LDA": -7.1, "HSE06": -8.6, "methods_agree_on_the_sign": "yes"}, "the wurtzite phase's gap, in eV": {"r²SCAN+rVV10": -1.01, "r²SCAN": -1.06, "PBEsol": -1.01, "LDA": -0.81, "HSE06": -1.09, "methods_agree_on_the_sign": "yes"}, "the wurtzite phase's last filled and first empty levels, in eV": {"HSE06": [1.07, -0.03]}}, "phases": {"wurtzite": {"search": "PET-MAD relaxed 183 starts, of which 168 kept this phase, and r²SCAN+rVV10 refined 15.", "r²SCAN+rVV10": {"a_A": 3.236, "c_A": 4.999, "c_over_a": 1.545, "mean_u": 0.3979, "least_and_most_buckling_of_a_column_A": [0.02, 0.66], "volume_per_cation_site_A3": 22.66, "by_element": {"Al": {"coordination": 3.9, "bond_A": 1.893, "bader_charge_e": 2.5}, "Ge": {"coordination": 3.9, "bond_A": 1.875, "bader_charge_e": 2.06}, "Sc": {"coordination": 4.1, "bond_A": 2.088, "bader_charge_e": 1.9}, "N": {"coordination": 3.6, "bond_A": 1.919, "bader_charge_e": -2.19}}}, "r²SCAN": {"a_A": 3.24, "c_A": 5.013}, "PBEsol": {"a_A": 3.242, "c_A": 4.994}, "LDA": {"a_A": 3.217, "c_A": 4.948}, "gap_eV": {"r²SCAN+rVV10": 2.92, "r²SCAN": 2.91, "PBEsol": 2.42, "LDA": 2.59, "HSE06": 3.72}, "lowest_sites_found": [{"what": "cation vacancy", "bonded_sites": ["N", "N", "N", "N"], "nearest_dopant_A": 3.1, "nearest_vacancy_A": 5.5}, {"what": "cation vacancy", "bonded_sites": ["N", "N", "N", "N"], "nearest_dopant_A": 3.1, "nearest_vacancy_A": 5.5}]}, "layered hexagonal (held flat)": {"r²SCAN+rVV10": {"a_A": 3.4, "c_A": 4.297, "c_over_a": 1.264, "mean_u": 0.5, "least_and_most_buckling_of_a_column_A": [0.0, 0.0], "volume_per_cation_site_A3": 21.51, "by_element": {"Al": {"coordination": 4.3, "bond_A": 1.951, "bader_charge_e": 2.51}, "Ge": {"coordination": 4.1, "bond_A": 1.912, "bader_charge_e": 2.1}, "Sc": {"coordination": 4.7, "bond_A": 2.103, "bader_charge_e": 1.89}, "N": {"coordination": 4.1, "bond_A": 1.975, "bader_charge_e": -2.2}}}, "r²SCAN": {"a_A": 3.404, "c_A": 4.306}, "PBEsol": {"a_A": 3.409, "c_A": 4.286}, "LDA": {"a_A": 3.382, "c_A": 4.245}, "gap_eV": {"r²SCAN+rVV10": 2.52, "r²SCAN": 2.53, "PBEsol": 2.06, "LDA": 2.08, "HSE06": 3.35}, "last_filled_and_first_empty_levels'_shifts_from_the_wurtzite_phase_eV": {"HSE06": [0.39, 0.02]}}, "rock salt": {"search": "PET-MAD relaxed 171 starts, of which 171 kept this phase, and r²SCAN+rVV10 refined 14.", "r²SCAN+rVV10": {"a_A": 4.188, "volume_per_cation_site_A3": 18.36, "by_element": {"Al": {"coordination": 5.8, "bond_A": 2.052, "bader_charge_e": 2.53}, "Sc": {"coordination": 5.8, "bond_A": 2.158, "bader_charge_e": 1.9}, "Ge": {"coordination": 5.3, "bond_A": 2.008, "bader_charge_e": 2.08}, "N": {"coordination": 5.5, "bond_A": 2.069, "bader_charge_e": -2.21}}}, "r²SCAN": {"a_A": 4.194}, "PBEsol": {"a_A": 4.19}, "LDA": {"a_A": 4.155}, "gap_eV": {"r²SCAN+rVV10": 2.29, "r²SCAN": 2.31, "PBEsol": 1.82, "LDA": 1.76, "HSE06": 3.13}, "last_filled_and_first_empty_levels'_shifts_from_the_wurtzite_phase_eV": {"HSE06": [0.11, -0.48]}, "lowest_sites_found": [{"what": "cation vacancy", "bonded_sites": ["N", "N", "N", "N", "N", "N"], "nearest_dopant_A": 3.0, "nearest_vacancy_A": 3.0}, {"what": "cation vacancy", "bonded_sites": ["N", "N", "N", "N", "N", "N"], "nearest_dopant_A": 3.0, "nearest_vacancy_A": 3.0}]}, "zinc blende": {"search": "PET-MAD relaxed 171 starts, of which 171 kept this phase, and r²SCAN+rVV10 refined 6.", "r²SCAN+rVV10": {"a_A": 4.507, "volume_per_cation_site_A3": 22.89, "by_element": {"Al": {"coordination": 3.9, "bond_A": 1.901, "bader_charge_e": 2.49}, "Sc": {"coordination": 3.9, "bond_A": 2.066, "bader_charge_e": 1.87}, "Ge": {"coordination": 3.9, "bond_A": 1.871, "bader_charge_e": 2.04}, "N": {"coordination": 3.6, "bond_A": 1.924, "bader_charge_e": -2.17}}}, "r²SCAN": {"a_A": 4.515}, "PBEsol": {"a_A": 4.512}, "LDA": {"a_A": 4.475}, "gap_eV": {"r²SCAN+rVV10": 2.1, "r²SCAN": 2.13, "PBEsol": 1.72, "LDA": 1.72, "HSE06": 2.79}, "last_filled_and_first_empty_levels'_shifts_from_the_wurtzite_phase_eV": {"HSE06": [0.26, -0.67]}, "lowest_sites_found": [{"what": "cation vacancy", "bonded_sites": ["N", "N", "N", "N"], "nearest_dopant_A": 3.2, "nearest_vacancy_A": 5.5}, {"what": "cation vacancy", "bonded_sites": ["N", "N", "N", "N"], "nearest_dopant_A": 3.2, "nearest_vacancy_A": 5.5}]}}, "r²SCAN+rVV10_structure_of_the_wurtzite_phase": {"cell_A": [[9.707, 0.0, 0.0], [0.0, 11.209, 0.0], [0.0, 0.0, 9.998]], "fractional_positions": {"Al": "0.0000 0.0033 0.0036; 0.1599 0.2501 0.0053; 0.9966 0.1634 0.2509; 0.1583 0.4141 0.2452; 0.9987 0.0001 0.5058; 0.9907 0.1665 0.7571; 0.9963 0.5013 0.0034; 0.1534 0.9189 0.2605; 0.9938 0.4964 0.4995; 0.9947 0.6672 0.7547; 0.1616 0.9193 0.7514; 0.3294 0.1693 0.2608; 0.5109 0.2471 0.4998; 0.3379 0.5065 0.0177; 0.4964 0.7495 0.9948; 0.5073 0.9198 0.2570; 0.5196 0.7511 0.5070; 0.5057 0.9130 0.7489; 0.8327 0.2444 0.0051; 0.6666 0.1562 0.2582; 0.6733 0.9957 0.5068; 0.8285 0.2497 0.5047; 0.6702 0.1620 0.7531; 0.8390 0.7492 0.0032; 0.8399 0.9185 0.2541; 0.6805 0.5020 0.5111; 0.6778 0.6742 0.7547; 0.8425 0.9173 0.7520", "Ge": "0.1510 0.2538 0.4996; 0.1605 0.4169 0.7561; 0.0012 0.6702 0.2532; 0.8363 0.4157 0.7557; 0.6607 0.5074 0.9998; 0.8424 0.7493 0.5027", "Sc": "0.1627 0.7504 0.9705; 0.3342 0.0044 0.0102; 0.5014 0.2590 0.0152; 0.3293 0.9886 0.4838; 0.3283 0.1615 0.7393; 0.5027 0.4148 0.7227; 0.3272 0.6796 0.2584; 0.3455 0.4862 0.4575; 0.3264 0.6707 0.7043; 0.6734 0.9957 0.9969; 0.8252 0.4120 0.2509; 0.6628 0.6713 0.2468", "N": "0.9963 0.0041 0.1936; 0.1591 0.2480 0.1955; 0.9923 0.1672 0.4456; 0.1404 0.4065 0.4341; 0.9979 0.0079 0.6950; 0.1397 0.2589 0.6899; 0.9962 0.1704 0.9451; 0.1601 0.4170 0.9455; 0.0033 0.5080 0.1897; 0.1459 0.7610 0.1931; 0.9802 0.6524 0.4371; 0.1470 0.9278 0.4418; 0.9979 0.4980 0.6955; 0.1491 0.7560 0.7428; 0.9771 0.6518 0.9394; 0.1587 0.9352 0.9414; 0.3295 0.9982 0.2267; 0.5001 0.2182 0.2105; 0.3231 0.1863 0.4567; 0.5280 0.4099 0.4992; 0.3347 0.9822 0.6971; 0.5121 0.2325 0.6921; 0.3209 0.1801 0.9449; 0.5014 0.4350 0.9418; 0.3116 0.5019 0.2062; 0.4981 0.7679 0.1819; 0.3654 0.6646 0.4658; 0.5242 0.9082 0.4443; 0.3086 0.4840 0.6807; 0.5246 0.7543 0.6944; 0.3447 0.6594 0.9458; 0.5008 0.9078 0.9357; 0.6751 0.9938 0.2052; 0.8307 0.2344 0.1924; 0.6741 0.1588 0.4506; 0.8331 0.4118 0.4586; 0.6764 0.9978 0.7001; 0.8317 0.2539 0.6973; 0.6772 0.1722 0.9385; 0.8317 0.4137 0.9464; 0.6709 0.5055 0.1783; 0.8469 0.7578 0.1922; 0.6811 0.6661 0.4570; 0.8377 0.9123 0.4481; 0.6952 0.5127 0.7024; 0.8408 0.7538 0.6910; 0.6713 0.6715 0.9464; 0.8518 0.9069 0.9394"}}, "run_times": ["one phase's search with PET-MAD, and its r²SCAN+rVV10 relaxations in our DFT code, 6 runs (94 atoms): 500 to 1,533 s each on 8 vCPUs (AMD EPYC).", "one route's r²SCAN+rVV10 relaxations and elastic bands in our DFT code, with starts and steps from PET-MAD (94 atoms): 880 s on 8 vCPUs (AMD EPYC).", "r²SCAN+rVV10 single points in our DFT code, with a search for lower electronic states and Bader charges (94 atoms): 426 s on 16 vCPUs (AMD EPYC).", "the phases, bands and saddle relaxed again in r²SCAN, in our DFT code, with steps from PET-MAD (94 atoms): 621 s on 8 vCPUs (AMD EPYC).", "r²SCAN single points in our DFT code, with a search for lower electronic states (94 atoms): 203 s on 16 vCPUs (AMD EPYC).", "the phases, bands and saddle relaxed again in PBEsol, in our DFT code, with steps from PET-MAD (94 atoms): 841 s on 8 vCPUs (AMD EPYC).", "PBEsol single points in our DFT code, with a search for lower electronic states (94 atoms): 35 s on 16 vCPUs (AMD EPYC).", "the phases, bands and saddle relaxed again in LDA, in our DFT code, with steps from PET-MAD (94 atoms): 490 s on 8 vCPUs (AMD EPYC).", "LDA single points in our DFT code, with a search for lower electronic states (94 atoms): 49 s on 16 vCPUs (AMD EPYC).", "HSE06 single points in our DFT code, with a search for lower electronic states (94 atoms): 40 s on one H200."]}